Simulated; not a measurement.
{"formula": "ScTi4N5", "space_group": "Immm", "property": "electric field gradients and quadrupole couplings", "method": {"name": "r²SCAN", "program": "dft", "known_error": "In our tests on 74 crystals, 83 quadrupole couplings of various elements lay typically 10% from the measured ones, and within 25% four times in five, though small ones can be far off."}, "notes": ["The gradients are for atoms at rest. Vzz is the tensor's principal value of largest size. A coupling is the size of eQVzz/h, for the isotope's tabulated quadrupole moment Q (Stone, IAEA, INDC(NDS)-0833, 2021). A site's number counts its element's sites in the structure's order."], "caution": "Some of these results are doubtful; see the notes after them.", "structure": {"cell": {"a": 3.025, "b": 4.285, "c": 15.128}, "sites": [["Sc", "2a", 0, 0, 0], ["Ti", "4i", 0, 0, 0.2028], ["Ti", "4i", 0, 0, 0.3975], ["N", "2d", 0.5, 0, 0.5], ["N", "4j", 0.5, 0, 0.1044], ["N", "4j", 0.5, 0, 0.3001]], "relaxed_in": "r²SCAN", "starting_structure": "a calculated one from the Alexandria database"}, "values": {"sites": {"Sc": {"Vzz_1e21_V_per_m2": -2.22, "asymmetry": 0.23, "Vzz_axis": "along b (towards a neighbouring N)", "isotope": "45Sc", "quadrupole_coupling_size_MHz": 11.8, "highest_NQR_line_MHz": 2.52}, "Ti1": {"Vzz_1e21_V_per_m2": 1.46, "asymmetry": 0.1, "isotope": "49Ti", "quadrupole_coupling_size_MHz": 8.71, "highest_NQR_line_MHz": 1.86}, "Ti2": {"Vzz_1e21_V_per_m2": null}, "N1": {"Vzz_1e21_V_per_m2": -1.66, "asymmetry": 0.05, "isotope": "14N", "quadrupole_coupling_size_MHz": 0.818, "highest_NQR_line_MHz": 0.623}, "N2": {"Vzz_1e21_V_per_m2": 0.54, "asymmetry": 0.22, "isotope": "14N", "quadrupole_coupling_size_MHz": 0.269, "highest_NQR_line_MHz": 0.216}, "N3": {"Vzz_1e21_V_per_m2": 0.47, "asymmetry": 0.11, "isotope": "14N", "quadrupole_coupling_size_MHz": 0.231, "highest_NQR_line_MHz": 0.179}}}, "ground_state": {"method": "r²SCAN", "program": "dft", "energy_above_hull_meV_per_atom": 13, "magnetic_order": "none"}, "notes_on_the_results": {"notes": ["In 10²¹ V/m², Vzz comes out as +0.12 (asymmetry 0.73) at Ti2. That isn't given as a value, since it changes much with the k-points.", "At Ti1, N1, N2 and N3, a coarser mesh of k-points may change the gradient by up to a quarter, or by 0.04 × 10²¹ V/m² where it is small."]}, "run_times": {"this_property": ["r²SCAN single point with electric field gradients, 2 runs (10 atoms): 9 s (1,875 k-points) and 16 s (4,480 k-points) on 16 vCPUs (AMD EPYC)."]}}